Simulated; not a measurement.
{"formula": "C9H10N4S2", "space_group": "P-1", "property": "point defect", "of": {"defect": "H vacancy", "site": ["H", "2i", 0.1328, 0.0578, 0.0004]}, "method": {"name": "HSE06 supercell at one k-point, with the atoms held where r²SCAN+rVV10 left them after a search in PBEsol, and corrected for its size", "program": "VASP 6.6.1, with our DFT code for the band gap and the permittivities, and pydefect 0.10.1 for the correction"}, "notes": ["The remaining notes are on the crystal's structure and ground state.", "In a crystal of molecules, the gap in r²SCAN+rVV10 was typically 35 to 45% narrower than by G₀W₀ in our tests."], "caution": "Some of these results are doubtful; see the notes after them.", "structure": {"cell": {"a": 6.81, "b": 9.19, "c": 9.471, "alpha": 68.49, "beta": 72.32, "gamma": 73.67}, "sites": [["C", "2i", 0.0264, 0.176, 0.4811], ["C", "2i", 0.0875, 0.7186, 0.4414], ["C", "2i", 0.1881, 0.3624, 0.0768], ["C", "2i", 0.205, 0.0777, 0.0789], ["C", "2i", 0.2578, 0.2393, 0.0133], ["C", "2i", 0.2644, 0.1551, 0.607], ["C", "2i", 0.2729, 0.6456, 0.9447], ["C", "2i", 0.3871, 0.7151, 0.8038], ["C", "2i", 0.3945, 0.4344, 0.8433], ["H", "2i", 0.0308, 0.856, 0.5962], ["H", "2i", 0.0883, 0.3717, 0.1871], ["H", "2i", 0.0948, 0.063, 0.1918], ["H", "2i", 0.1328, 0.0578, 0.0004], ["H", "2i", 0.1859, 0.6993, 0.035], ["H", "2i", 0.2437, 0.6504, 0.4458], ["H", "2i", 0.3441, -0.0162, 0.0932], ["H", "2i", 0.4147, 0.8356, 0.7585], ["H", "2i", 0.4626, 0.1632, 0.7251], ["H", "2i", 0.4306, 0.958, 0.4016], ["N", "2i", 0.2241, 0.1044, 0.5072], ["N", "2i", 0.2768, 0.4875, 0.9667], ["N", "2i", 0.3879, 0.2851, 0.8668], ["N", "2i", 0.4437, 0.1064, 0.6566], ["S", "2i", 0.0573, 0.2968, 0.6726], ["S", "2i", 0.5057, 0.5845, 0.6939]], "relaxed_in": "r²SCAN+rVV10", "starting_structure": "a measured one from the Crystallography Open Database"}, "values": {"host_band_gap_eV": 4.21, "stable_charges": [1, 0, -1], "transition_levels": [{"charges": "+1/0", "above_valence_band_eV": 0.27, "below_conduction_band_eV": 3.94}, {"charges": "0/-1", "above_valence_band_eV": 3.09, "below_conduction_band_eV": 1.12}]}, "ground_state": {"method": "r²SCAN+rVV10", "program": "our DFT code", "energy_above_hull_meV_per_atom": 216, "magnetic_order": "none"}, "notes_on_the_results": {"notes": ["Charges from +3 to −1 were calculated, in a supercell of 100 atoms whose images lie 9.8 Å apart. There, at one mean-value k-point, away from Γ, VASP relaxed ten defect structures with PBEsol, and then, with r²SCAN+rVV10, the best at each charge that the defect held. A relaxation stops, often at its first step in the second functional, once it is predicted to gain under 4 meV more in the first or 8 meV in the second, and that gain is counted. One that runs out of steps may have up to 50 meV left. The size correction (after Kumagai and Oba) uses a static permittivity of 3.4 to 3.9 by axis. Of two sites it is on the one that is lowest at a charge of +1, by 0.02 eV in PBEsol. Its other charges were started only there, and on another site its levels may differ. Of the ten sites that H has, only three were calculated.", "VASP then ran HSE06 on three of the defect's structures and on the perfect cell, with the atoms held. Those are the states that were stable in r²SCAN or might become so, and the hybrid hasn't tested any other charge. The valence-band top is the perfect cell's highest level, moved by r²SCAN's step from its k-point to the true top, and the gap of 4.2 eV is HSE06's by our DFT code.", "As the Fermi level rises through the gap, the defect's charge goes from +1 to 0, then −1. (+1/0) lies 0.27 eV above the valence-band top and 3.94 eV below the conduction-band bottom. (0/−1) lies 3.09 eV above the valence-band top and 1.12 eV below the conduction-band bottom.", "Counting from the valence-band top, the study from r²SCAN+rVV10's energies, in the same gap, has (+1/0) at 0.32 eV; (0/−1) at 2.96 eV. Not all of that study's levels are settled.", "At a charge of +1, its nearest C (at first 1.10 Å away) moves about 0.6 Å outwards. At a charge of 0, with one unpaired electron and 71% of the atoms' spin on two C, its nearest C (at first 1.10 Å away) moves about 0.15 Å outwards. At a charge of −1, its nearest C (at first 1.10 Å away) moves about 0.1 Å inwards.", "At a charge of 0, HSE06 leaves a force of 1.1 eV/Å, net of any in the perfect cell, on an atom, so that state might gain up to some tenths of an eV by relaxing.", "It didn't settle on every site, so a lower one may have been missed.", "In the study in r²SCAN, the last hole at a charge of +1 is bound hardly more deeply, if at all, than one that traps itself in the perfect crystal, which gains perhaps 0.22 eV with its self-interaction avoided. So it may belong or pass to the host, and that charge may not be stable. HSE06 often makes so wide a gap too narrow, by a few tenths of an eV or, in the widest, by over 2 eV, so levels may lie further from one edge or both than is given, and one just inside the true gap may be missed."], "on_the_method": {"known_error": "This sort of defect wasn't checked systematically, but donors' levels deeper than 0.1 eV were 0.3 eV from measured ones on average, and anion vacancies' 0.5 eV."}}, "run_times": {"this_property": ["Our DFT code, r²SCAN single point, 2 runs (50 atoms): 9 s (24 k-points) and 13 s (80 k-points) on 16 vCPUs (AMD EPYC).", "Our DFT code, r²SCAN single point with band energies, 4 runs (50 atoms): from 9 s (45 k-points, bands at 4 k-points) to 25 s (24 k-points, bands at 93 k-points) on 16 vCPUs (AMD EPYC), summing to 61 s.", "Our DFT code, HSE06 single point with band energies (50 atoms, 12 k-points, bands at 3 k-points): 2.4 min on 16 vCPUs (AMD EPYC).", "Our DFT code, r²SCAN DFPT Γ-point phonons, permittivity and Born charges with their ground state (50 atoms, 24 k-points, further k-points of its own for the field's response): 99 s on 16 vCPUs (AMD EPYC).", "pydefect, finite-size charge corrections, 10 runs: 2 to 3 s each on 4 vCPUs, summing to 23 s.", "Its runs, timed or not, include those on the perfect crystal, and the semilocal search for the defect's structures."]}}